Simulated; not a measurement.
{"formula": "Y3Mg2C", "space_group": "Cmmm", "property": "magnetic ground state among collinear orders", "method": {"name": "r²SCAN", "program": "dft", "known_error": "On metals with no moment on V to Ni or in an f shell in our tests, it told rightly whether a magnet has a net moment or is an antiferromagnet in 4 of 7, gave moments to 7 of 18 that have no magnetic order, and made weak magnets' moments several times too large. Its competing phases and elements may have used any of our builds. Put on one zero, their energies agreed within 0.13 meV per atom in nine of ten, but about one magnetic run in fifty ended in another state."}, "notes": ["The moments are spins alone, and a site's is that within a sphere whose radius is about 0.4 of its atom's shortest bond.", "A label such as Y1 counts that element's sites, in the structure's order.", "r²SCAN can give a metal moments that are too large, or that the real one lacks, and can choose the wrong order."], "caution": "Some of these results are doubtful; see the notes after them.", "values": {"magnetic_order": "ferromagnetic", "kind_of_order_is_decided_in_this_method": true, "net_moment_μB_per_formula_unit": 1.53, "magnetisation_T": 0.12, "site_moments_μB": {"Y1": 0.2, "Y2": 0.08, "Mg": 0.04, "C": -0.06}, "spin_polarisation_at_fermi_level_percent": -26, "list_of_orders": [{"order": "parallel spins", "energy_meV_per_magnetic_atom": 0}, {"order": "parallel spins (0.2 μB on only half of the Y)", "energy_meV_per_magnetic_atom": 9.5}, {"order": "spins opposed in all of the Y1–Y1 pairs at 8.63 Å", "energy_meV_per_magnetic_atom": 10.4}, {"order": "no moments", "energy_meV_per_magnetic_atom": 78}]}, "structure": {"cell": {"a": 5.099, "b": 16.498, "c": 3.549}, "sites": [["Y", "2a", 0, 0, 0], ["Y", "4j", 0, 0.3965, 0.5], ["Mg", "4i", 0, 0.2024, 0], ["C", "2b", 0.5, 0, 0]], "relaxed_in": "r²SCAN", "starting_structure": "a calculated one from the Alexandria database"}, "ground_state": {"method": "r²SCAN", "program": "dft", "energy_above_hull_meV_per_atom": 45}, "notes_on_the_results": {"notes": ["By their coarse meshes of k-points, the list's energies can be several meV off.", "The polarisation is averaged over about 0.1 eV, and is negative since it favours the minority spin.", "This is the lowest state found from nine collinear starts. The list's distances and energies, per magnetic atom, are from rougher runs with fewer k-points, on the structure relaxed from parallel spins. With the two compared states relaxed and with the full k-points, the best other state lies 8.4 meV per magnetic atom higher. Most of the moment lies outside the spheres of the atoms that count as magnetic, so these energies aren't couplings between those atoms' spins. The atoms that count as magnetic here are 1/3 of the Y."]}}